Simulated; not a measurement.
{"formula": "CrF3", "space_group": "Fd-3m", "property": "refractive index and optical absorption", "method": {"name": "r²SCAN+U by independent particles, moved to HSE06's gap, without excitons, local fields, phonons or spin–orbit coupling", "program": "dft", "known_error": "We have no test on magnets, and in our tests on 54 other crystals with direct gaps over 1.2 eV, it missed the refractive index measured below the gap by 3% on average."}, "notes": ["In a magnet one shift for all transitions is crude, and those within an ion's own shell, which colour many such crystals, are missing. Its magnetic order, with its orbitals, has less symmetry than the given structure, and so adds to any difference between polarisations. Domains, or warmth, would average that part out.", "The onsets share the error of HSE06's gap. In our tests on 44 magnetic insulators of 3d metals, HSE06 missed the measured gap, mostly an edge of absorption, by 0.7 eV on average, and was usually too wide.", "The remaining notes are on the crystal's structure and ground state.", "In our tests on five chlorides and bromides, the gap in r²SCAN with a U was up to 1.5 eV too narrow. We have tested no fluoride, whose gap may be several eV too narrow.", "r²SCAN+U can choose the wrong magnetic order, or give one to a crystal that really has none."], "caution": "Some of these results are doubtful; see the notes after them.", "values": {"refractive_index_at_long_wavelengths": 1.44, "electronic_permittivity": 2.08, "refractive_index_at_589_nm": 1.46, "abbe_number": 50, "onset_of_direct_absorption_at_1_per_μm_eV": 5.55, "onset_above_band_gap_eV": 0.31, "onset_of_direct_absorption_at_10_per_μm_eV": 5.78, "direct_absorption_at_589_nm_per_μm": 0, "efficiency_of_an_ideal_solar_cell_0.5_μm_thick_by_direct_absorption_percent": 0.0}, "measured": ["Measured on CrF3 (R-3c): refractive index 1.582 (at 589 nm, along c).", "Measured on CrF3 (R-3c): refractive index 1.582 (at 589 nm, greatest principal value).", "Measured on CrF3 (R-3c): refractive index 1.568 (at 589 nm, middle principal value)."], "structure": {"origin_choice": 2, "cell": {"a": 10.174}, "sites": [["Cr", "16c", 0, 0, 0], ["F", "48f", 0.3131, 0.125, 0.125]], "relaxed_in": "r²SCAN+U (U = 1 eV on Cr)", "starting_structure": "a calculated one from the Open Quantum Materials Database"}, "ground_state": {"method": "r²SCAN+U", "program": "dft", "energy_above_hull_meV_per_atom": 19, "magnetic_order": "antiferromagnetic"}, "notes_on_the_results": {"notes": ["Every transition is moved up by 1.78 eV, which makes the least direct gap 5.23 eV, as in HSE06. That is also its band gap.", "The transition across r²SCAN+U's least direct gap is forbidden or nearly so: its Kane energy 2|p|²/m is under 0.01 eV. The first transition at that point whose mean Kane energy is 1 eV or more lies 3.00 eV higher.", "Direct absorption that is under 1 per μm, but can still matter in a thick piece, begins at the least direct gap of 5.23 eV.", "Some polarisation reaches 1 per μm at 5.35 eV, but from 5.37 to 5.53 eV none does, and only at 5.56 eV do they all. In between, the strongest absorption falls back to 0.63 per μm, at 5.40 eV.", "Up to 12 eV, the mean ε₂, smoothed by 0.1 eV, has 6 peaks, of which the lowest in energy and the most prominent are 0.48 at 5.8 eV, 1.5 at 8.2 eV, 3.3 at 9.7 eV and 3.2 at 10.1 eV.", "The order of its spins splits polarisations that the given structure makes alike, so the spread of the onsets is unsure, and the birefringence may owe something to that order.", "A weaker band lies below the main absorption, and the onset at 1 per μm may be either's.", "The remaining notes are on the crystal's structure and ground state.", "The crystal lies 19 meV per atom above another structure of this formula, a measured one (COD 2102652) in space group R-3c.", "In rougher runs, whose k-points may differ, another magnetic order lies only 1.4 meV per Cr above the one that is given, and has a gap in r²SCAN+U that is about 0.5 eV narrower.", "In its magnetic order, a distortion shifts atoms by up to 0.02 Å, which is averaged out in the structure that is given."]}, "run_times": {"this_property": ["HSE06 single point with band energies (32 atoms, 18 k-points, bands at 5 k-points, spin-polarised): 82 s on 16 vCPUs (AMD EPYC).", "r²SCAN+U single point with independent-particle optics (32 atoms, 108 k-points, 287 bands, k·p interpolation between the k-points, spin-polarised): 2.5 min on 16 vCPUs (AMD EPYC).", "r²SCAN+U single point with independent-particle optics (32 atoms, 108 k-points, 1 k-point for the optics, 94 empty bands, spin-polarised): 2.7 min on 16 vCPUs (AMD EPYC).", "Together these used 1.8 vCPU-hours."]}}